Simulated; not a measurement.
{"formula": "FrSc(SeO4)2", "space_group": "P-3", "property": "point defect", "of": {"defect": "Zr on Sc's site"}, "method": {"name": "r²SCAN supercell at one k-point, searched from several starting structures in PBEsol, corrected for its size, and set against HSE06's band edges", "program": "VASP 6.6.1, with our DFT code for the band edges and the permittivity, and pydefect 0.10.1 for the correction", "known_error": "Twenty donors' levels were 0.15 eV from measured ones on average, but the seven deeper than 0.1 eV were 0.4 off and the worst 1.4; formation energies were 0.5 eV off for Schottky and Frenkel pairs, nearly all in halides, and a like calculation of neutral oxygen vacancies was 0.8 eV off."}, "notes": ["Charges from +1 to −3 were calculated, in a supercell of 48 atoms whose images lie 10.5 Å apart. There, at one mean-value k-point, away from Γ, VASP relaxed 18 defect structures with PBEsol, and then, with r²SCAN, the best at each charge that the defect held. A relaxation stops, often at its first step in the second functional, once it is predicted to gain under 4 meV more in the first or 8 meV in the second, and that gain is counted. One that runs out of steps may have up to 50 meV left. The size correction (after Kumagai and Oba) uses a static permittivity of 7.2 to 7.3 by axis.", "The band edges are HSE06's, by our DFT code, 6.2 eV apart. Aligned by the mean electrostatic potential, HSE06's valence-band top lies 0.83 eV below r²SCAN's, and its conduction-band bottom 0.55 eV above r²SCAN's, whose gap is 4.83 eV with the supercell's settings. These values leave out spin–orbit coupling, which narrows the ground state's gap by 0.04 eV. Unless it is said below, a deep level stays put while those edges move, so its depth changes by that edge's shift.", "Only the nearest neighbours are listed, so longer bonds may be left out.", "The remaining notes are on the crystal's structure and ground state.", "Nearly all the compounds of Fr from which the hull is built are copies of like elements' compounds, so a missing competing phase is likelier than usual.", "The gap in r²SCAN is typically 20 to 30% too narrow, by our tests."], "caution": "Some of these results are doubtful; see the notes after them.", "values": {"stable_charges": null, "transition_levels": null, "formation_energy_with_fermi_level_at_valence_band_top_eV": null, "formation_energy_with_fermi_level_in_mid_gap_eV": null}, "structure": {"cell": {"a": 5.263, "c": 9.144}, "sites": [["Fr", "1a", 0, 0, 0], ["Sc", "1b", 0, 0, 0.5], ["Se", "2d", "1/3", "2/3", 0.304], ["O", "2d", "1/3", "2/3", 0.1271], ["O", "6g", 0.0678, 0.3486, 0.3646]], "relaxed_in": "r²SCAN", "starting_structure": "a guess, made by putting other elements into another crystal's structure, with its cell estimated from like compounds, by learned potentials and a fit to DFT's volumes"}, "ground_state": {"method": "r²SCAN", "program": "our DFT code", "energy_above_hull_meV_per_atom": 0, "magnetic_order": "none"}, "notes_on_the_results": {"notes": ["The defect's levels aren't settled, since at a charge of −2 and −3 the whole cell rearranged. Started from the same rearrangement, the perfect supercell gains nothing that matters in PBEsol, so the rearrangement is the defect's own, and reaches too far for this cell.", "The study goes on without counting those runs of the defect, so none of the numbers below is settled. As the Fermi level rises through the gap, the defect's charge goes from +1 to −1, then −3. (+1/−1) isn't settled: at a charge of 0, the search for a trapped electron found only one that has at most a quarter of its orbital on any one atom, and whose depth this method can't give. Such a carrier can still be a small polaron that one atom shares with its neighbours. By r²SCAN or r²SCAN+rVV10, with the self-interaction taken out, most that we examined had over two thirds of their orbital on seven atoms. Whatever that state's energy, the charges +1 and −1 cross 3.85 eV above the valence-band top and 2.37 eV below the conduction-band bottom, so the donor level is at least that deep. The charge of −1 may not be stable at all, since the state at a charge of 0 may lie lower. (−1/−3) lies 5.44 eV above the valence-band top and 0.77 eV below the conduction-band bottom. It takes more than one electron at once (negative U), and there the charge −2 lies 0.28 eV higher.", "At a charge of +1, it has 6 O at 2.09 Å, where Sc had 6 O at 2.09 Å. At a charge of −1, it has 6 O at 1.95 to 2.16 Å, where Sc had 6 O at 2.09 Å, and lies 0.3 Å off the site, and one O atom has moved 1.6 Å off its site. At a charge of −3, it has 4 O at 1.86 to 2.23 Å, where Sc had 6 O at 2.09 Å (of which 2 O are now 2.34 to 2.37 Å away), and lies 0.5 Å off the site, and 2 O atoms have moved 1.3 to 1.4 Å off their sites.", "Formation energy, not settled: 0.86 eV with the Fermi level in mid-gap (−2.25 eV at the valence-band top and −2.31 eV at the conduction-band bottom), with chemical potentials, counted from the elements at 0 K, of −10.15 eV for Zr and −9.27 eV for Sc, in equilibrium with solid Fr₂SeO₄ (structure by analogy), solid ZrO₂ from the Materials Project, solid Zr(SeO₃)₂ (structure by analogy) and solid FrSc(SeO₃)₂ (structure by analogy). By these energies the crystal can't form from O₂ at 1000 K and 1 bar (−1.10 eV for O), so the growth that needs the least of that gas is taken, whether or not it is the best. Where the energy is below zero, the defect would form until it had moved the Fermi level.", "At a charge of −3 the defect can capture a hole from the valence-band top, which frees 5.16 eV. Its luminescence isn't settled, since its levels aren't, so these numbers are only for information. The atoms then move, by 6.1 amu^½ Å in mass-weighted distance, and give 1.28 eV to phonons, so the emission peaks at 3.88 eV. Of that relaxation, 0.55 eV is the correction for the cell's size, mostly for the ions' polarisation beyond it. The motion and its forces are only those within the cell. By the forces that set off that motion, the phonons' mean energy is 52 meV, and so the Huang–Rhys factor is 25. That makes the band 0.61 eV wide at half its height in the cold, and 0.69 eV at 300 K. The two states' parabolas cross 2.9 eV up, which is the classical barrier to capture without light. Any error in HSE06's gap passes into these energies. This capture is at the level (−2/−3), 5.16 eV above the valence-band top and 1.05 eV below the conduction-band bottom. That isn't among the levels above, since the state at a charge of −2 misses being stable by 0.28 eV where it comes nearest. In that state, with one unpaired electron and 67% of the atoms' spin on two O and one Se, it has 6 O at 1.87 to 2.27 Å, where Sc had 6 O at 2.09 Å, and lies 0.4 Å off the site, and one O atom has moved 1.4 Å off its site.", "At a charge of +1, −2 and −3 at least one starting structure didn't settle, or rearranged the whole cell, and is left out. Where Zr has a partly filled d or f shell, its levels are less sure, since r²SCAN misplaces such a shell.", "These further numbers aren't settled. A state at a charge of 0 isn't counted, since a carrier might trap itself more deeply. States at a charge of −2 and −3 aren't counted, since the whole cell rearranged. If they are counted, then by r²SCAN's own states, at +1, 0, −1, −2 and −3, the metastable (+1/0) lies 1.89 eV below the conduction-band bottom, (−1/−3) lies 1.86 eV below the conduction-band bottom and the uncounted state at a charge of −2 misses being stable by 0.93 eV. At a charge of 0 the search for a trapped electron found one that is bound by 2.46 eV, but only 24% of it lies on its leading atom. The distortion that traps the electron costs 2.19 eV, so that its light would peak at 1.57 eV."]}, "run_times": {"this_property": ["Our DFT code, r²SCAN single point (12 atoms, 48 k-points): 10 s on 4 vCPUs (Intel Xeon).", "Our DFT code, HSE06 single point (12 atoms, 32 k-points): 19 s on 16 vCPUs (AMD EPYC).", "Our DFT code, r²SCAN single point with band energies (12 atoms, 144 k-points, bands at 4 k-points): 18 s on 4 vCPUs (Intel Xeon).", "Our DFT code, r²SCAN DFPT Γ-point phonons, permittivity and Born charges with their ground state (12 atoms, 48 k-points, 4×4×4 k-mesh for the field's response in a reduced basis, 128-point k-mesh for the sum of the electric susceptibility): 4.0 min on 16 vCPUs (Intel Xeon).", "pydefect, finite-size charge corrections, 28 runs: 1 to 3 s each on 4 vCPUs, summing to 55 s.", "Its runs, timed or not, include those on the perfect crystal, and any on an element, but not those behind its hull of competing phases."]}}